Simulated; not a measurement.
{"formula": "Ba3Pt7Al2", "space_group": "R-3m", "property": "electric field gradients and quadrupole couplings", "method": {"name": "r²SCAN", "program": "dft", "known_error": "These runs use's own PAW data, which differ from the ground state's."}, "notes": ["The gradients are for atoms at rest. Vzz is the tensor's principal value of largest size. A coupling is the size of eQVzz/h, for the isotope's tabulated quadrupole moment Q (Stone, IAEA, INDC(NDS)-0833, 2021). A site's number counts its element's sites in the structure's order.", "Spin–orbit coupling is left out, which can move the gradients at and beside Pt. In our tests it moved some heavy elements' by next to nothing, and Bi's in Bi₂Se₃ by over half."], "caution": "Some of these results are doubtful; see the notes after them.", "values": {"sites": {"Ba1": {"Vzz_1e21_V_per_m2": 12.7, "asymmetry": 0.0, "isotope": "137Ba", "quadrupole_coupling_size_MHz": 72.2, "highest_NQR_line_MHz": 36.1}, "Ba2": {"Vzz_1e21_V_per_m2": -0.4, "asymmetry": 0.0, "isotope": "137Ba", "quadrupole_coupling_size_MHz": 2.29, "highest_NQR_line_MHz": 1.14}, "Pt1": {"Vzz_1e21_V_per_m2": -24.0, "asymmetry": 0.0, "Vzz_axis": "along c"}, "Pt2": {"Vzz_1e21_V_per_m2": -22.8, "asymmetry": 0.0, "Vzz_axis": "at 37° to its shortest bond (to Al)"}, "Al": {"Vzz_1e21_V_per_m2": -2.85, "asymmetry": 0.0, "isotope": "27Al", "quadrupole_coupling_size_MHz": 10.1, "highest_NQR_line_MHz": 3.03}}}, "structure": {"cell": {"a": 5.75, "c": 25.625}, "sites": [["Ba", "3a", 0, 0, 0], ["Ba", "6c", 0, 0, 0.1415], ["Pt", "3b", 0, 0, 0.5], ["Pt", "18h", 0.1635, 0.8365, 0.4075], ["Al", "6c", 0, 0, 0.3313]], "relaxed_in": "r²SCAN", "starting_structure": "a guess, made by putting other elements into another crystal's structure, and relaxing or resizing it with learned potentials"}, "ground_state": {"method": "r²SCAN", "program": "dft", "energy_above_hull_meV_per_atom": 1, "magnetic_order": "none"}, "notes_on_the_results": {"notes": ["By Löwdin's projections in the DFT code, Pt1's d orbitals hold 9.11 electrons, and dxy + dx²−y² − (dxz + dyz)/2 − dz² is +0.11, with z along the axis of Vzz; Pt2's d orbitals hold 9.07 electrons, and dxy + dx²−y² − (dxz + dyz)/2 − dz² is +0.12, with z along the axis of Vzz. These counts move charge from anions to cations, so they compare only between sites with like neighbours, and to about 0.03 electron. A positive imbalance makes Vzz more positive, but uneven p orbitals, which aren't counted, often outweigh it.", "The gradient at Pt1 and Pt2 is what is left of large parts that cancel.", "At Ba1, Ba2 and Al, a coarser mesh of k-points may change the gradient by up to a quarter, or by 0.04 × 10²¹ V/m² where it is small.", "We haven't compared a gradient at Pt1 and Pt2 with measurement, so the known error doesn't cover it."]}, "run_times": {"this_property": ["r²SCAN single point with electric field gradients (12 atoms, 864 k-points): 69 s on 4 vCPUs (Intel Xeon).", "r²SCAN single point with electric field gradients on a coarser k-mesh as a check (12 atoms, 392 k-points): 51 s on 4 vCPUs (Intel Xeon).", "r²SCAN single point (12 atoms, 392 k-points): 32 s on 4 vCPUs (AMD EPYC).", "Together these used 10 vCPU-minutes."]}}